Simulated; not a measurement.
{"series": "Binding of C₂H₄NO₂⁻, to give M(I) with 2 × glycinate, at a net charge of −1", "what_changes": "the element M", "about": "These values are gathered from the members' own records, and the series may have further members that aren't given here. A pair of members is compared in the methods that have both. The methods disagree on it if two put it in opposite orders, each by more than any stated margin, and it's otherwise too close to tell if one is within that margin. Signs are counted likewise. A percentage is null where the mean size is within the margin. Agreement between methods doesn't show that they're right.", "quantities": [{"quantity": "log₁₀ K of binding, with 12 outer waters", "methods_and_checks": ["Single points in def2-TZVPD and SMD water, with any CCSD(T) in a local approximation (DLPNO) and near its basis limit, on B3LYP-D4's structures and vibrations of the lowest forms that a learned potential proposed, at 25 °C. Any CCSD(T) has ωB97M-V's outer waters. All methods share their arrangements, which scatter by about 6 kJ/mol a solute, so small differences between members may be chance. Against 553 binding constants that were measured, or follow from measured constants, ωB97M-V's values with 12 outer waters were 2.5 powers of ten off on average (50% of their mean size), with a mean error of +1.8. The other methods' average misses were: PBE0-D3(BJ) 3.3, r²SCAN-D4 2.9, CCSD(T) 2.5 (on 131). Between like-charged cases that differ only in the ion or the ligand, the 2741 changes were off by 67% of their measured mean size, and 92% of the 1754 of a power of ten or more had the right sign. Within one oxidation state, the 2708 changes were off by 67% of their measured mean size, and 92% of the 1736 of a power of ten or more had the right sign. The check of ωB97M-V, whose marks were 2 powers of ten, 50% and 85%, was missed."], "members": [{"member": "Cu", "note": "[Cu(C₂H₄NO₂)(H₂O)] + C₂H₄NO₂⁻ ⇌ [Cu(C₂H₄NO₂)₂]⁻ + H₂O.", "ωB97M-V": 5.1, "PBE0-D3(BJ)": 3.9, "r²SCAN-D4": 4.1, "CCSD(T)": 6.0}, {"member": "Ag", "note": "[Ag(C₂H₄NO₂)(H₂O)₂] + C₂H₄NO₂⁻ ⇌ [Ag(C₂H₄NO₂)₂]⁻ + 2 H₂O.", "ωB97M-V": 6.5, "PBE0-D3(BJ)": 6.4, "r²SCAN-D4": 6.3}], "agreement": {"margin": 0.5, "all methods": {"on_each_member's_sign": {"agree": 2, "disagree": 0}, "on_each_pair's_order": {"agree": 1, "disagree": 0}}, "PBE0-D3(BJ) against ωB97M-V": {"on_each_member's_sign": {"agree": 2, "disagree": 0}, "on_each_pair's_order": {"agree": 1, "disagree": 0}, "mean_difference": -0.65, "mean_absolute_difference_as_percent_of_the_mean_size": 11.2, "mean_absolute_difference_in_changes_between_members_as_percent_of_their_mean_size": 78.6}, "r²SCAN-D4 against ωB97M-V": {"on_each_member's_sign": {"agree": 2, "disagree": 0}, "on_each_pair's_order": {"agree": 1, "disagree": 0}, "mean_difference": -0.6, "mean_absolute_difference_as_percent_of_the_mean_size": 10.3, "mean_absolute_difference_in_changes_between_members_as_percent_of_their_mean_size": 57.1}}}, {"quantity": "log₁₀ K of binding, with no outer waters", "methods_and_checks": ["Single points in def2-TZVPD and SMD water, with any CCSD(T) in a local approximation (DLPNO) and near its basis limit, on B3LYP-D4's structures and vibrations of the lowest forms that a learned potential proposed, at 25 °C. Each species' form was chosen by ωB97M-V, allowing for outer waters, and so needn't be its lowest without them, or in another method. Against 553 binding constants that were measured, or follow from measured constants, ωB97M-V's values with no outer waters were 9.3 powers of ten off on average (185% of their mean size), with a mean error of +9.3. The other methods' average misses were: PBE0-D3(BJ) 10.0, r²SCAN-D4 10.1, LC-ωPBE-D3(BJ) 10.4, CCSD(T) 9.1 (on 188). Between like-charged cases that differ only in the ion or the ligand, the 2741 changes were off by 121% of their measured mean size, and 93% of the 1754 of a power of ten or more had the right sign. Within one oxidation state, the 2708 changes were off by 120% of their measured mean size, and 93% of the 1736 of a power of ten or more had the right sign. The check of ωB97M-V, whose marks were 2 powers of ten, 50% and 85%, was missed."], "members": [{"member": "Cu", "note": "[Cu(C₂H₄NO₂)(H₂O)] + C₂H₄NO₂⁻ ⇌ [Cu(C₂H₄NO₂)₂]⁻ + H₂O.", "ωB97M-V": 6.4, "PBE0-D3(BJ)": 7.0, "r²SCAN-D4": 7.8, "LC-ωPBE-D3(BJ)": 7.5, "CCSD(T)": 7.4}, {"member": "Ag", "note": "[Ag(C₂H₄NO₂)(H₂O)₃] + C₂H₄NO₂⁻ ⇌ [Ag(C₂H₄NO₂)₂]⁻ + 3 H₂O.", "ωB97M-V": 8.7, "PBE0-D3(BJ)": 9.6, "r²SCAN-D4": 9.4, "LC-ωPBE-D3(BJ)": 10.6, "CCSD(T)": 10.9}], "agreement": {"margin": 0.5, "all methods": {"on_each_member's_sign": {"agree": 2, "disagree": 0}, "on_each_pair's_order": {"agree": 1, "disagree": 0}}, "PBE0-D3(BJ) against ωB97M-V": {"on_each_member's_sign": {"agree": 2, "disagree": 0}, "on_each_pair's_order": {"agree": 1, "disagree": 0}, "mean_difference": 0.75, "mean_absolute_difference_as_percent_of_the_mean_size": 9.9, "mean_absolute_difference_in_changes_between_members_as_percent_of_their_mean_size": 13.0}, "r²SCAN-D4 against ωB97M-V": {"on_each_member's_sign": {"agree": 2, "disagree": 0}, "on_each_pair's_order": {"agree": 1, "disagree": 0}, "mean_difference": 1.05, "mean_absolute_difference_as_percent_of_the_mean_size": 13.9, "mean_absolute_difference_in_changes_between_members_as_percent_of_their_mean_size": 30.4}, "LC-ωPBE-D3(BJ) against ωB97M-V": {"on_each_member's_sign": {"agree": 2, "disagree": 0}, "on_each_pair's_order": {"agree": 1, "disagree": 0}, "mean_difference": 1.5, "mean_absolute_difference_as_percent_of_the_mean_size": 19.9, "mean_absolute_difference_in_changes_between_members_as_percent_of_their_mean_size": 34.8}, "CCSD(T) against ωB97M-V": {"on_each_member's_sign": {"agree": 2, "disagree": 0}, "on_each_pair's_order": {"agree": 1, "disagree": 0}, "mean_difference": 1.6, "mean_absolute_difference_as_percent_of_the_mean_size": 21.2, "mean_absolute_difference_in_changes_between_members_as_percent_of_their_mean_size": 52.2}}}, {"quantity": "the product's shortest bond from the centre to that ligand, in Å", "methods_and_checks": ["B3LYP-D4 in C-PCM water, with no outer waters. Each species' form was chosen by ωB97M-V, allowing for outer waters, and so needn't be its lowest without them, or in another method."], "members": [{"member": "Cu", "note": "In [Cu(C₂H₄NO₂)₂]⁻.", "B3LYP-D4": 1.951}, {"member": "Ag", "note": "In [Ag(C₂H₄NO₂)₂]⁻.", "B3LYP-D4": 2.162}]}]}